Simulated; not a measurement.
{"property": "capture of carriers at a defect's level", "host": "zinc-blende ZnS", "formula": "ZnS", "space_group": "F-43m", "defect": "P on a site of S", "symbol": "P_S", "level": "(+1/0)", "series": ["Capture at the levels of P_S in zinc-blende ZnS", "Capture at the (+1/0) level of P_S in zinc-blende ZnS, alone and with a neighbouring defect", "Capture at the (+1/0) level of defects on a site of S in zinc-blende ZnS", "Capture at the (+1/0) level of P on an anion's site, in several hosts"], "method": "Every value is calculated by DFT, and not measured, in our plane-wave PAW DFT code. Each is under its method's name: the screened hybrid HSE06; DD-r²SCAN, which is r²SCAN with a share of 1/ε∞ = 0.184 of unscreened exact exchange; the middle-range hybrid HISS; or plain r²SCAN, whose gap is too narrow. The cell has 216 sites, on r²SCAN's lattice, with one mean-value k-point and smooth cutoffs centred on 300 eV (HSE06 and HISS) and 360 eV (DD-r²SCAN and r²SCAN). Each charge's start came from a search of many sites, shapes and spins in r²SCAN and HSE06. HSE06 relaxed those starts. To find two states that a downhill path joins, one charge's structure is then given the other charge and relaxed. Each method relaxed both states at those spins, and followed each along the line through the minima, with closed shells kept unpolarised. Lower electronic states were searched for at both minima's structures, and not at the other points. The points take a looser SCF tolerance than the default, which moved a test's energy by under 0.2 meV. Where the carrier leaves its orbital on the defect, the difference of the two curves is extended as a straight line. Levels have Kumagai and Oba's correction (Phys. Rev. B 89, 195205), and count from that method's own band edges. The ions beyond the cell are added, as a second vibration that a point charge displaces, to the relaxation energies, Huang–Rhys factors, light, barriers and cross-sections. Cross-sections follow Alkauskas, Yan and Van de Walle (Phys. Rev. B 90, 075202), on each method's anharmonic curves. All take HSE06's electron–phonon coupling with the bands within 26 meV of the edge, uncorrected for the cell's charge, and a point charge's Sommerfeld factor at HSE06's harmonic mean mass. That analysis is by our own code. There is no spin–orbit coupling, dispersion term, vibrational entropy or narrowing of the gap by vibrations.", "lab_check": {"result": "This kind missed most of the marks that were set before it was compared with measurements. Only its levels passed. The figures are HSE06's, mostly for Si, Ge and GaN, and no gate oxide or silicon nitride was checked.", "levels": "Passed in HSE06 and DD-r²SCAN, and missed in the other two. 55 of 57 were found, and missed by 0.13 eV on average (10% of the gap), and by up to 0.67. DD-r²SCAN's missed by 0.13, HISS's by 0.18 and r²SCAN's by 0.28. Differences within a host missed by 0.14 eV, which is 90% of their mean size, though those over 0.2 eV had the right sign in 93% of pairs. The only three in oxides (Ga₂O₃ and ZnO) were all about 0.4 eV too shallow (34 to 71% of their depth). HSE06's gaps of GaN and AlN are 8% too narrow, and the other hybrids' 5 to 16% too wide. Oxides' gaps may be further off.", "relaxation_energies": "Missed. 20 were too large by 0.17 eV on average (53% of the measured mean), as an offset and not a factor, and the other hybrids' were larger still. In GaN about 0.07 eV of that comes from how the measured ones are defined. Changes within a host were good to 28%, and those over 0.1 eV had the right sign in 96% of pairs. Ten phonon energies were 37% too low, largely as they leave out the ions beyond the cell.", "light": "Missed. All 16 energies were too low, by 0.45 eV on average (17%; DD-r²SCAN's missed by 12% and HISS's by 11%) and by up to 1.3 in ZnO, though changes over 0.2 eV within a host all had the right sign. Ten widths in GaN were within 11% on average, but their order was unreliable.", "cross_sections": "Missed badly. 30 of 44 got a value. The 16 that release under three times their relaxation energy were off by a median factor of 10, and by up to 10⁵. The other 14 were off by a median factor of about 6,000, and by up to 10¹⁰ or more, nearly all too low, as were all 7 at attractive centres.", "barriers": "Missed. The cross-sections' own had a value for only 11, which missed by 0.02 eV on average, or as much as their size. Of the 16 classical barriers on the curves, 8 were under 0.1 eV, and the rest were 0.12 to 2.3 eV. So a high barrier or a small cross-section here doesn't show that the real capture is slow."}, "known_error": "A random sample, of 69 levels of 25 defects, was repeated in HSE06 in a cell about twice as large, at one k-point. In gaps over 2 eV the levels moved by 0.3% of the gap on average, the relaxation energies by 1.5% of their mean and the barriers by 5% of theirs. In narrower gaps those were 1.3%, 7% and 27%, the last mostly in a few cases. Cross-sections typically moved under twofold, but at worst by over 10⁵ (in Ge). By the later, fuller set of those repeats, about one in nine distances between the minima, and one in seven Huang–Rhys factors, moved by 10% or more. Searching 26 crossings in all coordinates changed their barriers by about 20% of their mean, and lowered 5 by over 0.1 eV. In a small cell, VASP's HSE06 repeated 172 sums of the two relaxation energies to 0.3% of their mean in the wider gaps, and to 0.5% in the narrower. In one more it ended in another electronic state, and was 55% higher. A barrier that rests on an extended curve is rough. Searching 47 defects again, with three times the random moves, found a state that was over 0.1 eV lower at 5 of their 154 stable charges (3%), all in oxides.", "definitions": "Q is the mass-weighted distance along the straight line from the higher charge's minimum (x = 0) to the lower's (x = 1). A charge's relaxation energy is its energy at the other's structure above its own minimum. Its phonon energy is from the cell's curvature along Q about that minimum, and its Huang–Rhys factor counts the phonons in its relaxation. A barrier on the curves is the least classical energy at which the two states meet, with the carrier at its band's edge. Tunnelling or a crossing off the line can make a real activation energy far lower, and a repulsive centre's field adds to it. Marcus's is (released − λ)²/4λ, for the mean relaxation energy λ, where the two are within twofold. A capture is inverted if it releases more than the final charge's relaxation energy. Light's energies are vertical ones, between the level and that band's edge. They're given where they lie in the gap and both charges keep the carrier on the defect, and don't show that it glows. A width is at half height, for a Gaussian. It takes one vibration along the line for all those in the cell, and so is narrower than they would give wherever soft and stiff ones both take part. A cross-section is for direct capture by many phonons alone, into one final structure, and is the coefficient over √(3kT/m), with the density-of-states mass. It leaves out capture through excited or hydrogen-like states, other vibrations, Auger capture and light, so a real one can be far larger. The carrier is taken to be in its band, though many oxides trap holes by themselves. A host's atom between the sites, with an empty site beside it, has sometimes just swung aside by about 1 Å, with its bonds whole. A small v is a vacancy.", "notes_with_values_in_HSE06_unless_they_name_another_method": ["Some of these results are doubtful; see the notes after them."], "band_gap_eV": {"HSE06": 3.38, "DD-r²SCAN": 3.94, "HISS": 3.92, "r²SCAN": 2.71}, "level_above_valence_band_eV": {"HSE06": 0.52, "DD-r²SCAN": 0.61, "HISS": 0.77, "r²SCAN": -0.17}, "distance_between_the_minima_u½Å": {"HSE06": 10.2, "DD-r²SCAN": 10.21, "HISS": 10.16, "r²SCAN": 10.45}, "longest_move_of_an_atom_Å": {"HSE06": 0.84, "DD-r²SCAN": 0.84, "HISS": 0.86, "r²SCAN": 0.82}, "part_of_each_relaxation_energy_from_ions_beyond_the_cell_eV": 0.08, "states": [{"charge": 1, "net_spin_μB": 0, "structure_in_HSE06": "One P lies 0.82 Å from a 4-fold site of S, with 1 S at 2.22 Å and 3 Zn at 2.28 to 2.34 Å. Of the host's other atoms, these have drawn apart: Zn–S from 2.33 to 3.60 Å.", "relaxation_is_a_rough_one_from_an_extended_curve_in": "HSE06 and r²SCAN", "relaxation_energy_eV": {"HSE06": 0.83, "DD-r²SCAN": 0.77, "HISS": 1.08, "r²SCAN": 0.27}, "phonon_energy_meV": {"HSE06": 32, "DD-r²SCAN": 31, "HISS": 33, "r²SCAN": 29}, "Huang_Rhys_factor": {"HSE06": 25.0, "DD-r²SCAN": 24.0, "HISS": 32.0, "r²SCAN": 8.5}}, {"charge": 0, "net_spin_μB": 1, "structure_in_HSE06": "One P lies on a 4-fold site of S, with 4 Zn at 2.31 to 2.53 Å.", "relaxation_energy_eV": {"HSE06": 2.77, "DD-r²SCAN": 2.93, "HISS": 2.99, "r²SCAN": 2.84}, "phonon_energy_meV": {"HSE06": 26, "DD-r²SCAN": 26, "HISS": 27, "r²SCAN": 27}, "Huang_Rhys_factor": {"HSE06": 110.0, "DD-r²SCAN": 110.0, "HISS": 110.0, "r²SCAN": 110.0}}], "electron_capture": {"reaction": "P_S(+1) + e⁻ → P_S(0)", "centre": "attractive", "energy_released_eV": {"HSE06": 2.85, "DD-r²SCAN": 3.33, "HISS": 3.15, "r²SCAN": 2.88}, "barrier_rests_on_an_extended_curve_in": "DD-r²SCAN and HISS", "barrier_on_the_curves_eV": {"HSE06": 0.0, "DD-r²SCAN": 0.06, "HISS": 0.01, "r²SCAN": 0.0}, "emitted_light_eV": {"HSE06": 0.08, "DD-r²SCAN": 0.39, "HISS": 0.16}, "no_cross_section": "No usable electron–phonon coupling was obtained."}, "hole_capture": {"reaction": "P_S(0) + h⁺ → P_S(+1)", "centre": "neutral", "energy_released_eV": {"HSE06": 0.52, "DD-r²SCAN": 0.61, "HISS": 0.77, "r²SCAN": -0.17}, "barrier_rests_on_an_extended_curve_in": "HSE06 and r²SCAN", "barrier_on_the_curves_eV": {"DD-r²SCAN": 0.07, "r²SCAN": "0.4 to 0.6, by where the extension begins"}, "absorbed_light_that_frees_the_carrier_eV": {"HSE06": 3.3, "DD-r²SCAN": 3.54, "HISS": 3.76, "r²SCAN": 2.68}, "doubts_on_the_cross_section": "The coupling is that of one of several orbitals of nearly the same energy, so the carrier's own may differ.", "direct_multiphonon_cross_section_at_300_K_cm²": {"HSE06": 1.4e-16, "DD-r²SCAN": 1.2e-14, "HISS": 1.9e-16}, "its_range_among_the_hybrids_in_decades": 1.9, "in_HSE06": {"coupling_eV_per_u½Å": 0.0088, "coupling_taken_at": "P_S(+1)", "Sommerfeld_factor_at_300_K": 1.0, "coefficient_at_300_K_cm³_per_s": 1.7e-09, "cross_section_cm²": {"150 K": 3.5e-19, "450 K": 9.4e-16}, "its_activation_energy_near_300_K_eV": 0.15}}, "agreement_between_methods": {"the_level_lies": {"in the gap's lower half": "HSE06, DD-r²SCAN and HISS", "outside the gap": "r²SCAN"}, "the_lower_barrier_on_the_curves_is": {"the electron's": "HSE06 and HISS", "neither, within 0.05 eV or both too high": "DD-r²SCAN"}, "the_electron's_capture_is": {"inverted": "HSE06, DD-r²SCAN, HISS and r²SCAN"}, "the_hole's_capture_is": {"not inverted": "HSE06, DD-r²SCAN, HISS and r²SCAN"}, "range_of_λ_among_the_hybrids_as_percent_of_its_mean": 12}, "atoms_in_HSE06": {"orbital_that_takes_the_carrier": "By Löwdin's projections at x = 0.5 and one k-point, which can make like atoms differ, it has 53% on P1 (mostly p) and 21% on S1 (mostly p), and 2% on the half of the atoms that is furthest from the defect.", "bonds_and_near_distances_that_change_most_Å_from_+1_to_0": ["S1–P1 2.222 → 3.720", "Zn5–S1 3.603 → 2.334", "Zn4–P1 3.535 → 2.526", "Zn1–S1 2.534 → 2.368", "S4–Zn1 2.253 → 2.337", "Zn1–S3 2.253 → 2.334"], "columns": "atom | place at x = 0, in Å from the defect's middle | move to x = 1, in Å | moments at x = 0 and 1, in μB | Bader charges likewise", "nearest_atoms": ["P1 | 0.00 0.00 0.00 | -0.50 -0.21 -0.51 | 0.00 0.49 | -0.42 -0.74", "S1 | 1.57 0.01 1.57 | 0.56 -0.29 0.56 | 0.00 0.04 | -0.86 -0.97", "Zn1 | 0.59 -2.12 0.59 | 0.18 0.45 0.17 | 0.00 0.03 | 0.88 0.89", "Zn2 | 0.91 1.15 -1.83 | -0.12 -0.08 -0.11 | 0.00 0.02 | 0.90 0.89", "Zn3 | -1.83 1.15 0.91 | -0.13 -0.09 -0.14 | 0.00 0.03 | 0.90 0.89", "S2 | -0.62 2.65 2.21 | 0.05 -0.24 -0.08 | 0.00 0.04 | -0.97 -0.97", "Zn4 | -2.11 -1.89 -2.11 | 0.15 0.21 0.17 | 0.00 0.13 | 0.96 0.92", "S3 | 2.22 -3.10 -0.62 | -0.04 0.11 0.07 | 0.00 0.00 | -0.96 -0.98", "S4 | -0.62 -3.10 2.22 | 0.07 0.11 -0.04 | 0.00 0.00 | -0.96 -0.98", "Zn5 | 3.73 -1.90 3.73 | -0.25 0.28 -0.25 | 0.00 0.01 | 0.96 0.98"]}, "curves_in_HSE06": {"columns": "x | Q in u½Å | the cell's energy in eV above its own minimum, of P_S(+1) | of P_S(0). Brackets mark a point that the curve leaves out, as one charge's electrons are changing their state there or before it, and a dash one that wasn't obtained.", "points": ["-0.33 | -3.38 | 2.677 | –", "-0.27 | -2.72 | 1.458 | –", "-0.19 | -1.97 | 0.626 | –", "-0.15 | -1.51 | 0.326 | (3.415)", "0.00 | 0.00 | 0.000 | 2.690", "0.12 | 1.27 | 0.118 | 2.191", "0.25 | 2.55 | 0.348 | 1.763", "0.38 | 3.82 | 0.569 | 1.373", "0.50 | 5.10 | 0.721 | 1.004", "0.62 | 6.37 | 0.782 | 0.654", "0.75 | 7.65 | 0.761 | 0.339", "0.88 | 8.92 | 0.706 | 0.100", "1.00 | 10.20 | (0.703) | 0.000", "1.15 | 11.77 | (0.953) | 0.227", "1.24 | 12.68 | (1.355) | 0.634", "1.34 | 13.70 | – | 1.483", "1.43 | 14.54 | – | 2.691"]}, "host_crystal": {"primitive_cell_Å": ["2.6951 -2.6951 0.0000", "-2.6951 0.0000 -2.6951", "2.6951 2.6951 0.0000"], "supercell_matrix": [[-3, 0, 3], [-3, 0, -3], [-3, -6, -3]], "nearest_image_Å": 16.2, "means_over_directions_in_r²SCAN": {"optical_permittivity": 5.43, "static_permittivity": 8.53, "mean_longitudinal_optical_phonon_meV": 42}, "masses_of_one_band_and_valley_in_HSE06": {"electron": {"density_of_states": 0.2, "harmonic_mean": 0.2}, "hole": {"density_of_states": 1.0, "harmonic_mean": 0.39}}}, "notes_on_the_results": {"notes_with_values_in_HSE06_unless_they_name_another_method": ["In r²SCAN the search's lowest P_S(+1) had a net spin of 2 μB, but that method's values here are at HSE06's spin.", "At the other charge's structure P_S(+1) has a lower electronic state than the one whose values are given: by 0.22 eV in DD-r²SCAN (net spin 2 μB) and 0.25 eV in HISS (net spin 2 μB).", "In HSE06, DD-r²SCAN and HISS an atom moves by over 0.6 Å, so one straight vibration describes the change only roughly.", "In r²SCAN the level lies outside the gap, so one of the two charges would give up its carrier to a band.", "In r²SCAN a curve has a hump between the minima, so the straight line is a poor path, and its barriers, phonon energies and cross-sections may be far off."]}, "run_times": ["HSE06 relaxation and search for lower electronic states in our DFT code, 3 runs (216 atoms): 28 to 58 s each on one H100.", "HSE06 in our DFT code: both charges' relaxations, the points of both curves, and the searches for lower electronic states (216 atoms): 357 s on one H100.", "HSE06 relaxation of the perfect supercell, and band edges in the primitive cell, in our DFT code (216 atoms): 21 s on one H200.", "HSE06 electron–phonon couplings with the band edges in our DFT code (216 atoms): 178 s on one H100.", "DD-r²SCAN in our DFT code: both charges' relaxations, the points of both curves, and the searches for lower electronic states (216 atoms): 467 s on one H100.", "DD-r²SCAN relaxation of the perfect supercell, and band edges in the primitive cell, in our DFT code (216 atoms): 14 s on one H200.", "HISS in our DFT code: both charges' relaxations, the points of both curves, and the searches for lower electronic states (216 atoms): 692 s on one H100.", "HISS relaxation of the perfect supercell, and band edges in the primitive cell, in our DFT code (216 atoms): 30 s on one H200.", "r²SCAN in our DFT code: both charges' relaxations, the points of both curves, and the searches for lower electronic states (216 atoms): 2,430 s on 32 vCPUs (AMD EPYC 9755).", "r²SCAN relaxation of the perfect supercell, and band edges in the primitive cell, in our DFT code (216 atoms): 44 s on 32 vCPUs (Intel Xeon)."]}